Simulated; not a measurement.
{"series": "Core levels after a step on amorphous SiO₂ with 4.1 OH per nm²: TaCl₅ loses one Cl after another, the first as it arrives from the gas", "what_changes": "the number of ligands already lost", "about": "These values are gathered from the members' own records, and the series may have further members that aren't given here. A pair of members is compared in the methods that have both. The methods disagree on it if two put it in opposite orders, each by more than any stated margin, and it's otherwise too close to tell if one is within that margin. Signs are counted likewise. A percentage is null where the mean size is within the margin. Agreement between methods doesn't show that they're right.", "quantities": [{"quantity": "Ta 4f7/2 binding energy from the clean face's vacuum level, in eV", "methods_and_checks": ["Plane-wave PAW DFT in VASP 6.6.1, as the difference of total energies with and without a core hole, corrected on a surface for the hole's periodic images. Each functional takes the same structure, which r²SCAN+rVV10 in our DFT code relaxed, mostly from a learned potential's proposal. Each element's binding energies are tied to one measured line, so the functionals' agreement on their size shows little, and it's their changes between members that test them. The runs have a frozen core, and on our test molecules r²SCAN's 2p shifts of Al, Si, P and S were on average 6 to 7% larger than all-electron PySCF's, by up to 0.6 eV, and some metals' were off by as large a share or more. A small shift whose initial- and final-state parts nearly cancel can be off by a larger one. A member with unlike atoms of an element gives the sort that its note names. Unless the quantity names an element, that atom can be of another element from one member to the next, as the one that binds comes first. Outside metals each face has its own zero, its vacuum level, so a change of binding energy between faces includes that of their potentials, and spectra wouldn't show it as it stands. Members can differ in their site and coverage, and their own records have the known errors."], "members": [{"member": "1", "note": "4f7/2 of Ta in Cl3Ta, bonded to 3 Cl, and to 2 O of the surface; its sort is unchecked against measurements", "r²SCAN": 33.24, "HSE06": 33.3, "PBEsol": 32.6}, {"member": "2", "note": "4f7/2 of Ta in Cl2Ta, bonded to 2 Cl, and to 3 O of the surface; its sort is unchecked against measurements", "r²SCAN": 33.27, "HSE06": 33.35, "PBEsol": 32.63}], "agreement": {"margin": 0.1, "all methods": {"on_each_member's_sign": {"agree": 2, "disagree": 0}, "on_each_pair's_order": {"agree": 0, "disagree": 0, "too_close_to_tell": 1}}, "HSE06 against r²SCAN": {"on_each_member's_sign": {"agree": 2, "disagree": 0}, "on_each_pair's_order": {"agree": 0, "disagree": 0, "too_close_to_tell": 1}, "mean_difference": 0.07, "mean_absolute_difference_as_percent_of_the_mean_size": 0.2, "mean_absolute_difference_in_changes_between_members_as_percent_of_their_mean_size": null}, "PBEsol against r²SCAN": {"on_each_member's_sign": {"agree": 2, "disagree": 0}, "on_each_pair's_order": {"agree": 0, "disagree": 0, "too_close_to_tell": 1}, "mean_difference": -0.64, "mean_absolute_difference_as_percent_of_the_mean_size": 1.9, "mean_absolute_difference_in_changes_between_members_as_percent_of_their_mean_size": null}}}, {"quantity": "Cl 2p3/2 binding energy from the clean face's vacuum level, in eV", "methods_and_checks": ["Plane-wave PAW DFT in VASP 6.6.1, as the difference of total energies with and without a core hole, corrected on a surface for the hole's periodic images. Each functional takes the same structure, which r²SCAN+rVV10 in our DFT code relaxed, mostly from a learned potential's proposal. Each element's binding energies are tied to one measured line, so the functionals' agreement on their size shows little, and it's their changes between members that test them. The runs have a frozen core, and on our test molecules r²SCAN's 2p shifts of Al, Si, P and S were on average 6 to 7% larger than all-electron PySCF's, by up to 0.6 eV, and some metals' were off by as large a share or more. A small shift whose initial- and final-state parts nearly cancel can be off by a larger one. A member with unlike atoms of an element gives the sort that its note names. Unless the quantity names an element, that atom can be of another element from one member to the next, as the one that binds comes first. Outside metals each face has its own zero, its vacuum level, so a change of binding energy between faces includes that of their potentials, and spectra wouldn't show it as it stands. Members can differ in their site and coverage, and their own records have the known errors."], "members": [{"member": "1", "note": "2p3/2 of Cl in Cl3Ta, bonded to Ta; the mean of 1 at 204.86 and 2 at 205.50 in r²SCAN; its sort is unchecked against measurements", "r²SCAN": 205.29, "HSE06": 205.34, "PBEsol": 205.26}, {"member": "2", "note": "2p3/2 of Cl in Cl2Ta, bonded to Ta; the mean of 1 at 204.95 and 1 at 205.75 in r²SCAN; its sort is unchecked against measurements", "r²SCAN": 205.35, "HSE06": 205.42, "PBEsol": 205.33}], "agreement": {"margin": 0.1, "all methods": {"on_each_member's_sign": {"agree": 2, "disagree": 0}, "on_each_pair's_order": {"agree": 0, "disagree": 0, "too_close_to_tell": 1}}, "HSE06 against r²SCAN": {"on_each_member's_sign": {"agree": 2, "disagree": 0}, "on_each_pair's_order": {"agree": 0, "disagree": 0, "too_close_to_tell": 1}, "mean_difference": 0.06, "mean_absolute_difference_as_percent_of_the_mean_size": 0.0, "mean_absolute_difference_in_changes_between_members_as_percent_of_their_mean_size": null}, "PBEsol against r²SCAN": {"on_each_member's_sign": {"agree": 2, "disagree": 0}, "on_each_pair's_order": {"agree": 0, "disagree": 0, "too_close_to_tell": 1}, "mean_difference": -0.025, "mean_absolute_difference_as_percent_of_the_mean_size": 0.0, "mean_absolute_difference_in_changes_between_members_as_percent_of_their_mean_size": null}}}, {"quantity": "shift from the substrate's own line, of a surface atom that the species has changed, in eV", "methods_and_checks": ["Plane-wave PAW DFT in VASP 6.6.1, as the difference of total energies with and without a core hole, corrected on a surface for the hole's periodic images. Each functional takes the same structure, which r²SCAN+rVV10 in our DFT code relaxed, mostly from a learned potential's proposal. Each element's binding energies are tied to one measured line, so the functionals' agreement on their size shows little, and it's their changes between members that test them. The runs have a frozen core, and on our test molecules r²SCAN's 2p shifts of Al, Si, P and S were on average 6 to 7% larger than all-electron PySCF's, by up to 0.6 eV, and some metals' were off by as large a share or more. A small shift whose initial- and final-state parts nearly cancel can be off by a larger one. A member with unlike atoms of an element gives the sort that its note names. Unless the quantity names an element, that atom can be of another element from one member to the next, as the one that binds comes first. Outside metals each face has its own zero, its vacuum level, so a change of binding energy between faces includes that of their potentials, and spectra wouldn't show it as it stands. Members can differ in their site and coverage, and their own records have the known errors."], "members": [{"member": "1", "note": "1s of surface O bonded to Si, and to Ta of the species; its sort is unchecked against measurements", "r²SCAN": -0.58, "HSE06": -0.53, "PBEsol": -0.51}, {"member": "2", "note": "1s of surface O bonded to Si, and to Ta of the species; its sort is unchecked against measurements", "r²SCAN": -0.42, "HSE06": -0.36, "PBEsol": -0.37}], "agreement": {"margin": 0.1, "all methods": {"on_each_member's_sign": {"agree": 2, "disagree": 0}, "on_each_pair's_order": {"agree": 1, "disagree": 0}}, "HSE06 against r²SCAN": {"on_each_member's_sign": {"agree": 2, "disagree": 0}, "on_each_pair's_order": {"agree": 1, "disagree": 0}, "mean_difference": 0.055, "mean_absolute_difference_as_percent_of_the_mean_size": 11.0, "mean_absolute_difference_in_changes_between_members_as_percent_of_their_mean_size": 6.3}, "PBEsol against r²SCAN": {"on_each_member's_sign": {"agree": 2, "disagree": 0}, "on_each_pair's_order": {"agree": 1, "disagree": 0}, "mean_difference": 0.06, "mean_absolute_difference_as_percent_of_the_mean_size": 12.0, "mean_absolute_difference_in_changes_between_members_as_percent_of_their_mean_size": 12.5}}}]}